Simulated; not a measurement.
{"series": "cyclo[CH(SiI2)CHCHCHCH]* → cyclo[CH(SiI)CHCHCHCH]* + I*, on the clean faces of conductors", "what_changes": "the face", "about": "These values are gathered from the members' own records, and the series may have further members that aren't given here. A pair of members is compared in the methods that have both. The methods disagree on it if two put it in opposite orders, each by more than any stated margin, and it's otherwise too close to tell if one is within that margin. Signs are counted likewise. A percentage is null where the mean size is within the margin. Agreement between methods doesn't show that they're right.", "quantities": [{"quantity": "the reaction's energy, in eV", "methods_and_checks": ["Plane-wave PAW DFT. rev-vdW-DF2 made the structures and vibrations, from starts that learned potentials proposed, and r²SCAN+rVV10, optB88-vdW and RPBE are single points on those structures. optB88-vdW is close kin to rev-vdW-DF2, so their agreement shows little, and RPBE has no dispersion, so it binds large fragments too weakly. A star marks what is adsorbed. Each fragment is alone in its cell on a clean face, where a film that grows is crowded and rough. Energies are electronic, with no zero-point energy unless they say so. Against 9 binding energies of H, O and small molecules on Ru, Rh and Ir, derived from measurements, the mean absolute error was 0.33 eV (29% of the mean size) in rev-vdW-DF2, 0.49 (43%) in r²SCAN+rVV10, 0.33 (29%) in optB88-vdW and 0.29 (25%) in RPBE. In rev-vdW-DF2, all of them were too strong. RPBE's error is mostly that of NH₃ and two alkanes, which it binds too weakly or not at all. In rev-vdW-DF2, 7 differences between them of over 0.2 eV (0.61 on average) were 25% off, and 100% had the right sign. So rev-vdW-DF2 missed our pass mark (0.2 eV and 25%, with differences under 50% off and 85% right in sign). Trends between faces are barely tested. No measured case had a halogen, a precursor or a large ligand, or was on Mo or a compound."], "members": [{"member": "C49-TiSi₂(021)", "rev-vdW-DF2": -0.99, "r²SCAN+rVV10": -1.2, "optB88-vdW": -1.03, "RPBE": -1.23}, {"member": "C54-TiSi₂(111)", "rev-vdW-DF2": -0.12, "r²SCAN+rVV10": -0.15, "optB88-vdW": -0.06, "RPBE": -0.29}, {"member": "C54-TiSi₂(131)", "rev-vdW-DF2": -0.65, "r²SCAN+rVV10": -0.67, "optB88-vdW": -0.63, "RPBE": -0.67}, {"member": "CoSi(100)", "note": "cyclo[CH(SiI2)CHCHCHCH]* is 0.48 eV higher in rev-vdW-DF2 in the lowest pose found with no bond past the usual limit.", "rev-vdW-DF2": -0.02, "r²SCAN+rVV10": -0.06, "optB88-vdW": -0.04, "RPBE": -0.17}, {"member": "CoSi₂(110)", "rev-vdW-DF2": -0.12, "r²SCAN+rVV10": -0.27, "optB88-vdW": -0.02, "RPBE": -0.25}, {"member": "CoSi₂(111)", "rev-vdW-DF2": -0.38, "r²SCAN+rVV10": -0.39, "optB88-vdW": -0.36, "RPBE": -0.51}, {"member": "CsCl-type RuSi(110)", "rev-vdW-DF2": -0.35, "r²SCAN+rVV10": -0.37, "optB88-vdW": -0.26, "RPBE": -0.43}, {"member": "HfSi(210)", "r²SCAN+rVV10": -0.3, "optB88-vdW": -0.2, "RPBE": -0.38}, {"member": "IrSi(011)", "rev-vdW-DF2": -0.1, "r²SCAN+rVV10": -0.25, "optB88-vdW": -0.01, "RPBE": -0.34}, {"member": "MnP-type RhSi(011)", "rev-vdW-DF2": 0.07, "r²SCAN+rVV10": 0.16, "optB88-vdW": 0.09, "RPBE": 0.12}, {"member": "Mo₃Si(110)", "rev-vdW-DF2": 0.18, "r²SCAN+rVV10": 0.14, "optB88-vdW": 0.21, "RPBE": 0.04}, {"member": "Mo₅Si₃(110)", "note": "cyclo[CH(SiI)CHCHCHCH]* is 0.15 eV higher in rev-vdW-DF2 in the lowest pose found with no bond past the usual limit.", "rev-vdW-DF2": -0.81, "r²SCAN+rVV10": -0.98, "optB88-vdW": -0.58, "RPBE": -0.4}, {"member": "NbSi₂(10-12)", "note": "cyclo[CH(SiI2)CHCHCHCH]* is 0.14 eV higher in rev-vdW-DF2 in the lowest pose found with no bond past the usual limit.", "rev-vdW-DF2": -0.22, "r²SCAN+rVV10": -0.3, "optB88-vdW": -0.27, "RPBE": -0.51}, {"member": "NiSi(010)", "rev-vdW-DF2": -0.24, "r²SCAN+rVV10": -0.37, "optB88-vdW": -0.25, "RPBE": -0.43}, {"member": "NiSi(111)", "rev-vdW-DF2": -0.33, "r²SCAN+rVV10": -0.44, "optB88-vdW": -0.26, "RPBE": -0.44}, {"member": "NiSi₂(111)", "rev-vdW-DF2": -0.04, "r²SCAN+rVV10": -0.03, "optB88-vdW": 0.01, "RPBE": -0.17}, {"member": "PtSi(011)", "rev-vdW-DF2": -0.3, "r²SCAN+rVV10": -0.41, "optB88-vdW": -0.31, "RPBE": -0.62}, {"member": "ScSi(010)", "rev-vdW-DF2": -0.6, "r²SCAN+rVV10": -0.79, "optB88-vdW": -0.57, "RPBE": -1.34}, {"member": "TaSi₂(10-12)", "note": "I* moves an atom of the slab by 1.39 Å, so it doesn't simply lie on the face as that was cut.", "rev-vdW-DF2": -0.46, "r²SCAN+rVV10": -0.51, "optB88-vdW": -0.41, "RPBE": -0.4}, {"member": "TiSi(210)", "rev-vdW-DF2": 0.01, "r²SCAN+rVV10": -0.06, "optB88-vdW": -0.07, "RPBE": -0.37}, {"member": "Ti₅Si₃(0001)", "note": "cyclo[CH(SiI2)CHCHCHCH]* moves an atom of the slab by 0.95 Å, so it doesn't simply lie on the face as that was cut. cyclo[CH(SiI2)CHCHCHCH]* has no spin in r²SCAN+rVV10, which would make the slab a stronger magnet. Its energy includes rev-vdW-DF2's change with spin less the clean slab's, of -0.01 eV. cyclo[CH(SiI2)CHCHCHCH]* had the program's warning on its electronic state: unconfirmed state. I* has no spin in r²SCAN+rVV10, which would make the slab a stronger magnet. Its energy includes rev-vdW-DF2's change with spin less the clean slab's, of -0.03 eV. I* had the program's warning on its electronic state: unconfirmed state. cyclo[CH(SiI)CHCHCHCH]* has no spin in r²SCAN+rVV10, which would make the slab a stronger magnet. Its energy includes rev-vdW-DF2's change with spin less the clean slab's, of -0.04 eV. cyclo[CH(SiI)CHCHCHCH]* had the program's warning on its electronic state: changed order, unconfirmed state.", "rev-vdW-DF2": -1.56, "r²SCAN+rVV10": -1.72, "optB88-vdW": -1.37, "RPBE": -1.23}, {"member": "ZrSi₂(021)", "rev-vdW-DF2": -1.0, "r²SCAN+rVV10": -1.19, "optB88-vdW": -0.94, "RPBE": -1.24}, {"member": "hexagonal MoSi₂(10-11)", "note": "cyclo[CH(SiI2)CHCHCHCH]* moves an atom of the slab by 0.85 Å, so it doesn't simply lie on the face as that was cut. I* moves an atom of the slab by 0.85 Å, so it doesn't simply lie on the face as that was cut.", "rev-vdW-DF2": -1.09, "r²SCAN+rVV10": -1.14, "optB88-vdW": -1.01, "RPBE": -1.17}, {"member": "tetragonal MoSi₂(110)", "rev-vdW-DF2": -0.24, "optB88-vdW": -0.21, "RPBE": -0.07}, {"member": "tetragonal MoSi₂(112)", "note": "cyclo[CH(SiI2)CHCHCHCH]* moves an atom of the slab by 0.99 Å, so it doesn't simply lie on the face as that was cut.", "rev-vdW-DF2": -0.18, "r²SCAN+rVV10": -0.3, "optB88-vdW": -0.2, "RPBE": -0.56}, {"member": "δ-Ni₂Si(100)", "rev-vdW-DF2": -0.32, "r²SCAN+rVV10": -0.33, "optB88-vdW": -0.27, "RPBE": -0.33}]}, {"quantity": "the barrier, as the rise from the reactants to the highest of them, the top and the products, in eV"}]}